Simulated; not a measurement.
{"formula": "CdBeTe2", "space_group": "Cm", "property": "orbital make-up of the electronic states", "method": {"name": "r²SCAN+rVV10, with Löwdin's projections of the states", "program": "our DFT code", "known_error": "In our tests on 61 crystals, our DFT code and VASP agreed within 0.05 eV on a centre and 1 point on a share nine times in ten, but another choice of orbitals often changes a share by 10 to 60% of itself, and typically moves a centre by 0.1 eV, or by 0.3 for an early metal's d and 0.7 for a metal's p."}, "notes": ["Our DFT code projects the states on free atoms' orbitals, made orthogonal by Löwdin's method, and our own script averages over energy, so counts and shares are approximate.", "A shell's centre is the mean energy of the middle 80% of its filled states, over all its element's atoms, and its marks are the means around their 10% and 90% points. Its count includes its share of the bonds, so a formally empty shell has one too.", "In our tests against measurement (in arXiv:1505.05245 and arXiv:2007.11150), r²SCAN put the d states of Zn and Cd 1.6 to 3.2 eV too high.", "Energies are from the valence-band top, and states are counted down to −17 eV. A shell may have gaps between its marks, so its centre is a mean and needn't be a level. Weight in a distant band can pull a mark far out, and the centre too.", "The shares of the highest filled and the lowest empty state are means over any states that are degenerate with them. Those within 0.3 eV can differ, since a flatter band nearby can outweigh that state.", "These states are calculated without spin–orbit coupling, which would split Te 5p.", "The remaining notes are on the crystal's structure and ground state.", "The gap in r²SCAN+rVV10 is typically 20 to 30% too narrow, by our tests.", "With spin–orbit coupling a gap in r²SCAN+rVV10 is usually too narrow, so it needn't be nearer the real one than the gap without."], "caution": "Some of these results are doubtful; see the notes after them.", "structure": {"cell": {"a": 14.109, "b": 4.234, "c": 7.558, "beta": 98.94}, "sites": [["Cd", "2a", 0, 0, 0], ["Cd", "2a", 0.2404, 0, 0.7276], ["Be", "2a", 0.4896, 0, 0.4739], ["Be", "2a", 0.7484, 0, 0.2456], ["Te", "2a", 0.2011, 0, 0.0803], ["Te", "2a", 0.4409, 0, 0.7684], ["Te", "2a", 0.665, 0, 0.5077], ["Te", "2a", 0.9244, 0, 0.3226]], "relaxed_in": "r²SCAN+rVV10", "starting_structure": "a calculated one from the Alexandria database"}, "values": {"filled_shells": {"Cd 4d": {"electrons_per_atom": 10.0, "centre_eV": -8.6, "lower_mark_eV": -8.8, "upper_mark_eV": -8.4}, "Te 5s": {"electrons_per_atom": 1.6, "centre_eV": -11.22, "lower_mark_eV": -11.9, "upper_mark_eV": -8.1}, "Te 5p": {"electrons_per_atom": 4.6, "centre_eV": -2.57, "lower_mark_eV": -4.8, "upper_mark_eV": -0.9}}, "shares_within_0.3_eV_of_the_valence_band_top_percent": {"Te 5p": 93, "Cd 4d": 3, "the rest": 4}, "shares_within_0.3_eV_of_the_conduction_band_bottom_percent": {"Te 5p": 16, "Te 5s": 10, "the rest": 75}, "shares_of_the_highest_filled_state_percent": {"Te 5p": 95, "Cd 4d": 3, "the rest": 2}, "shares_of_the_lowest_empty_state_percent": {"Te 5s": 29, "Te 5p": 7, "the rest": 64}}, "ground_state": {"method": "r²SCAN+rVV10", "program": "our DFT code", "energy_above_hull_meV_per_atom": 38, "magnetic_order": "none"}, "notes_on_the_results": {"notes": ["The rest of the states lies in shells that aren't named, such as most elements' outer s, or in no orbital, as between the atoms. At the conduction-band bottom it is so large that the named shells are a poor description. Most metals' empty p shells aren't projected on, so their neighbours' counts and shares take in part of that weight.", "The remaining notes are on the crystal's structure and ground state.", "Another structure of this formula, one built by analogy in space group I-42d, lies 20 meV per atom below the crystal."]}, "run_times": {"this_property": ["Our DFT code, r²SCAN+rVV10 single point with density of states (8 atoms, 144 k-points, 1,568-point k-mesh for the density of states): 46 s on 16 vCPUs (AMD EPYC)."]}}